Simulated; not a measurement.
{"formula": "EuMo6Se8", "space_group": "R-3", "property": "electric field gradients and quadrupole couplings", "method": {"name": "r²SCAN", "program": "dft", "known_error": "In our tests on 74 crystals, none a known magnet or with a U, 83 quadrupole couplings lay typically 10% from the measured ones, but small ones can be far off, and in four salts with nearly degenerate d orbitals Fe's Mössbauer splittings were mostly 1.6 to 3 times too large."}, "notes": ["The gradients are for atoms at rest. Vzz is the tensor's principal value of largest size. A coupling is the size of eQVzz/h, for the isotope's tabulated quadrupole moment Q (Stone, IAEA, INDC(NDS)-0833, 2021). A site's number counts its element's sites in the structure's order.", "Spin–orbit coupling is left out, which can move the gradients at and beside Eu. In our tests it moved some heavy elements' by next to nothing, and Bi's in Bi₂Se₃ by over half.", "We haven't compared a gradient at Eu with measurement, so the known error doesn't cover it.", "The remaining notes are on the crystal's structure and ground state.", "r²SCAN can make the volume of a compound of divalent Eu 5% too small.", "r²SCAN can choose the wrong magnetic order in a metal."], "caution": "Some of these results are doubtful; see the notes after them.", "values": {"sites": {"Eu": {"Vzz_1e21_V_per_m2": -11.4, "asymmetry": 0.14, "Vzz_axis": "along c (towards a neighbouring Se)", "isotope": "151Eu", "quadrupole_coupling_size_MHz": 248, "highest_NQR_line_MHz": 74.2}, "Mo": {"Vzz_1e21_V_per_m2": -3.29, "asymmetry": 0.48, "isotope": "95Mo", "quadrupole_coupling_size_MHz": 1.75, "highest_NQR_line_MHz": 0.503}, "Se1": {"Vzz_1e21_V_per_m2": -3.0, "asymmetry": 1.0}, "Se2": {"Vzz_1e21_V_per_m2": -8.77, "asymmetry": 0.58}}}, "structure": {"cell": {"a": 9.598, "c": 12.063}, "sites": [["Eu", "3a", 0, 0, 0], ["Mo", "18f", 0.0146, 0.1666, 0.4083], ["Se", "6c", 0, 0, 0.243], ["Se", "18f", 0.0021, 0.3718, 0.2506]], "relaxed_in": "r²SCAN", "starting_structure": "a calculated one from the Materials Project"}, "ground_state": {"method": "r²SCAN", "program": "dft", "energy_above_hull_meV_per_atom": 0, "magnetic_order": "antiferromagnetic", "kind_of_order_is_decided_in_this_method": false}, "notes_on_the_results": {"notes": ["At Mo, Se1 and Se2, a coarser mesh of k-points may change the gradient by up to a quarter, or by 0.04 × 10²¹ V/m² where it is small.", "The gradients are those of the magnetic state, whose order, uneven filling of the orbitals or slight distortion can give a site a gradient or an asymmetry that the structure's symmetry forbids. Where it makes a site's atoms differ, the largest is given. Vzz runs from −3.29 to −3.02 at Mo and from −8.77 to −7.14 at Se2. An NQR line leaves out the hyperfine field of that order, which would split it.", "Where the asymmetry is near 1, Vzz's sign and axis say little.", "The remaining notes are on the crystal's structure and ground state.", "The magnetic order is undecided, since the lowest states are too close to rank with confidence.", "A distortion to a lower symmetry strains the crystal by up to 0.7% and shifts atoms by up to 0.03 Å, which is averaged out in the structure that is given.", "The ground state's Fermi level lies about 0.3 eV below a gap of about 1.1 eV, with 4 holes between them for every 30 atoms. r²SCAN puts europium's filled 4f states too high, which often closes a gap. In that functional the crystal's electrons nearly fill whole bands, so the real one may well be a semiconductor."]}, "run_times": {"this_property": ["r²SCAN single point with electric field gradients, 2 runs (30 atoms, spin-polarised): 2.5 min (96 k-points) and 4.9 min (160 k-points) on 16 vCPUs (AMD EPYC)."]}}